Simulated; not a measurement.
{"film": "amorphous In–Ga oxide (In:Ga = 1:2)", "defect": "one H in an oxygen vacancy", "method": "Plane-wave PAW DFT in VASP 6.6.1, with the potentials In_d, Ga_d_GW, Zn, O and H, at 450 eV, in a periodic amorphous cell of about 72 metal atoms, made self-consistent at the one k-point (¼, ¼, ¼). Each run begins with a rough one in PBEsol, which in a charged cell gives a BRMIX warning, as it starts from neutral atoms. Every run is a single point at a structure that r²SCAN relaxed in our DFT code, in a cell that a learned potential had quenched. A defect's structure is a minimum from a search about one site. It needn't be the lowest there, nor its charge the stable one. The cell has one defect for about 100 O, and a uniform background cancels any charge. Its O are matched to the perfect film's by the least movement, which also names any vacant site, and a distance from the defect is from the nearest of that site and its H. r²SCAN and LAK are meta-GGAs, and HSE06 is a screened hybrid. A quadrupole coupling, as NMR sees it, is C_Q = eQV_zz/h, where V_zz is the largest principal value in size of the electric field gradient at the nucleus, with the atoms at rest and no spin. η is that tensor's asymmetry, from 0 to 1, and near 1 the sign of C_Q means little. Q is 2.85783 for ²H, −25.58 for ¹⁷O, 772 for ¹¹⁵In, 107 for ⁷¹Ga and 122 for ⁶⁷Zn, in mb (Pyykkö, Mol. Phys. 116, 1328, 2018), the last good to 8%. The cores are frozen, so their polarisation is left out. The atoms described are any H, any hydroxyl's O, the nearest metal to any H on metal and, where electrons are trapped, the nearby metal or pair of metals whose spheres gain most s electrons in r²SCAN. Beside an H, those must also match the metals that hold the electrons in our DFT code. If that leaves no O or no metal, the most changed one is added, which is that within 4 Å whose 1s level the defect moves most, up or down. In, Ga and Zn count as bonded to O within 2.65, 2.35 and 2.5 Å, and to H within 2.45, 2.2 and 2.25, and H to O within 1.3.", "film's_making": "The film is modelled by 8 cubic, periodic and stoichiometric cells of 180 atoms, with no surface and no hydrogen of their own. A learned potential cooled each from a melt, at 10 K/ps from 1,900 to 700 K, at no pressure. r²SCAN relaxed the cells to zero pressure, though a cube keeps a shear stress of about 1 GPa, and aged them: it put a vacancy (neutral, and +2) or a proton at each O, or a hydride beside each metal atom, relaxed, undid that and relaxed again, and kept any form that was over 0.04 eV lower with no O–O or metal–metal bond. A wider search can still find lower ones. A sputtered or ALD film isn't made so, and its structure may differ.", "known_errors": "Against PySCF's r²SCAN with all electrons in 11 small molecules, the gradients at In, Ga and Zn were on average 10 to 12% too small with the usual potentials, and 2 to 4% with semicore ones, which free the next s and p shells. With either they were about 4% too small at O, and 3% too large at H. In four cells of amorphous InGaZnO₄, semicore potentials raised In's by 10%, Ga's by 9% and Zn's by 4%. No value here is corrected for that. In five defects' cells with the usual potentials, a cutoff of 600 eV or four k-points moved an element's in r²SCAN by under 1% on average. No larger cell was tried, and no second code has repeated a film.", "lab_check": "Against seven measured couplings of Zn, Ga and O in crystalline oxides and hydroxides, r²SCAN's median miss was 20%, which misses our bar of 15%, LAK's 20% and HSE06's 18%. r²SCAN's were 20 to 26% too small at three Ga, 43% at the one Zn, and up to 17% too large at three O. With semicore potentials, which we tried afterwards, its median miss was 18%. We found none at In or H, or in a film.", "series": "Quadrupole couplings: single H atoms in oxygen vacancies in amorphous In–Ga oxide (In:Ga = 1:2)", "cell": {"name": "cell 3, site 99", "atoms_with_no_defect": "In24 Ga48 O108", "side_Å": 12.97, "film's_density_g/cm³": 5.82}, "charge": "−1", "hydrogen_is": "H on metal", "metals_about_the_vacant_site_in_the_perfect_film": "Ga3", "atoms_within_4_Å_of_the_defect_or_described_below,_by_their_numbers_in_this_cell,_xyz_in_Å": "the vacant site: -0.35 0.66 -0.52; H 179: 0.00 0.00 0.00; O 72: -1.48 1.57 -0.94; Ga 62: 0.81 -0.89 -0.94; Ga 30: -0.02 2.63 -0.53; O 173: -1.71 0.49 1.86; O 75: 1.93 0.69 1.60; Ga 59: -2.76 1.12 0.39; O 132: 1.24 -2.52 -0.15; O 138: 2.46 -0.07 -1.38; O 78: -0.09 -1.44 -2.48; O 152: 1.83 2.64 -0.36; In 3: 0.13 1.68 2.45; O 109: -1.82 -2.38 -0.35; O 168: -0.44 3.18 1.14; Ga 61: 2.89 1.10 0.03; O 156: -0.13 3.55 -2.12; In 7: -2.12 2.65 -2.62; O 136: -0.96 1.42 -3.82; In 19: -0.56 -3.31 0.98; O 139: -3.71 -0.36 -0.37; Ga 58: -1.86 -2.19 -2.21; Ga 45: -2.04 -1.00 2.88; O 150: -0.81 -2.38 2.83; O 175: 0.61 0.17 3.78; Ga 32: 2.33 -0.29 3.15; In 8: -3.87 3.56 0.43", "about_this_form": ["A wider search in r²SCAN has since found a lower form at this site and charge.", "Its H is bonded as at charge +1, and metals nearby trap the two further electrons. Except in Ga-rich films with no In, such forms nearly always lie over their site's form at +1 in HSE06, even with the Fermi level at the conduction edge."], "nuclei": [{"nucleus": "²H of atom 179", "is": "an H on metal", "neighbours_(and_how_many_O_each_metal_has)": "Ga at 1.52 Å (3 O); nearest O at 2.35 and 2.57 Å", "C_Q_MHz": {"r²SCAN": 0.086, "LAK": 0.09, "HSE06": 0.087}, "η": {"r²SCAN": 0.07, "LAK": 0.07, "HSE06": 0.08}}, {"nucleus": "¹⁷O of atom 156", "is": "the most changed O within 4 Å", "neighbours_(and_how_many_O_each_metal_has)": "Ga at 1.78 Å (4 O), Ga at 1.84 Å (4 O), In at 2.25 Å (6 O)", "from_the_defect_Å": 3.31, "in_the_perfect_film": "Ga at 1.81 Å (4 O), Ga at 1.83 Å (4 O), In at 2.21 Å (5 O)", "moved_from_there_Å": 0.16, "in_the_perfect_film_in_r²SCAN": {"C_Q_MHz": -4.7, "η": 0.89}, "C_Q_MHz": {"r²SCAN": -4.04, "LAK": -3.77, "HSE06": -4.22}, "η": {"r²SCAN": 0.82, "LAK": 0.75, "HSE06": 0.86}}, {"nucleus": "⁷¹Ga of atom 62", "is": "the nearest metal to an H on metal", "neighbours": "O at 1.86, 1.87 and 1.89 Å; H at 1.52 Å; nearest metal Ga at 3.03 Å", "from_the_defect_Å": 1.52, "in_the_perfect_film": "O at 1.85, 1.85, 1.85 and 1.88 Å; nearest metal Ga at 3.08 Å", "moved_from_there_Å": 0.15, "in_the_perfect_film_in_r²SCAN": {"C_Q_MHz": 16.7, "η": 0.41}, "C_Q_MHz": {"r²SCAN": -28.0, "LAK": -27.9, "HSE06": -28.4}, "η": {"r²SCAN": 0.08, "LAK": 0.07, "HSE06": 0.07}}, {"nucleus": "¹¹⁵In of atom 8", "is": "a metal with a share of the trapped electrons", "neighbours": "O at 2.14, 2.15, 2.18 and 2.32 Å; nearest metal Ga at 2.68 Å", "from_the_defect_Å": 4.67, "in_the_perfect_film": "O at 2.02, 2.07, 2.15, 2.22 and 2.22 Å; nearest metal Ga at 3.16 Å", "moved_from_there_Å": 0.27, "s_electrons_gained_in_r²SCAN": 0.13, "in_the_perfect_film_in_r²SCAN": {"C_Q_MHz": 339, "η": 0.77}, "C_Q_MHz": {"r²SCAN": 390, "LAK": 396, "HSE06": 409}, "η": {"r²SCAN": 0.44, "LAK": 0.51, "HSE06": 0.49}}, {"nucleus": "⁷¹Ga of atom 59", "is": "a metal with a share of the trapped electrons", "neighbours": "O at 1.90, 1.91 and 1.92 Å; nearest metal In at 2.68 Å", "from_the_defect_Å": 2.62, "in_the_perfect_film": "O at 1.83, 1.85, 1.87 and 1.95 Å; nearest metal Ga at 3.04 Å", "moved_from_there_Å": 0.77, "s_electrons_gained_in_r²SCAN": 0.11, "in_the_perfect_film_in_r²SCAN": {"C_Q_MHz": 22.6, "η": 0.62}, "C_Q_MHz": {"r²SCAN": -11.8, "LAK": -14.0, "HSE06": -12.5}, "η": {"r²SCAN": 0.37, "LAK": 0.3, "HSE06": 0.31}}], "other_atoms_within_4_Å": {"columns": "the atom (and its neighbours), its distance from the defect in Å, C_Q in MHz in the perfect film in r²SCAN, the same here in r²SCAN, LAK and HSE06, and η here in r²SCAN", "rows": ["O 72 (InGa2, was In2Ga) 1.51 5.41 4.87 4.58 5.11 0.41", "Ga 30 (4 O) 2.00 -18.3 32.7 32.7 33.6 0.11", "O 173 (InGa2) 2.57 4.97 5.41 5.09 5.62 0.70", "O 75 (InGa2) 2.60 4.61 5.02 4.73 5.20 0.36", "O 132 (InGa2) 2.81 6.17 5.64 5.24 5.90 0.61", "O 138 (Ga3) 2.82 4.51 4.28 3.97 4.50 0.47", "O 78 (Ga3) 2.87 6.00 5.82 5.42 6.05 0.31", "O 152 (InGa2) 2.95 4.70 5.55 5.24 5.74 0.34", "In 3 (6 O) 2.97 400 -349 -346 -369 0.82", "O 109 (InGa2) 3.02 4.59 5.62 5.24 5.85 0.46", "O 168 (In2Ga) 3.02 5.56 5.39 5.06 5.60 0.20", "Ga 61 (5 O) 3.09 12.9 15.7 15.8 16.0 0.31", "In 7 (6 O, was 5 O) 3.40 -118 -186 -186 -197 0.47", "O 136 (In2Ga) 3.44 5.23 5.33 4.92 5.59 0.56", "In 19 (6 O) 3.50 -287 -276 -276 -291 1.00", "O 139 (InGa2) 3.52 6.10 6.08 5.68 6.32 0.36", "Ga 58 (5 O) 3.63 -14.4 -19.3 -19.5 -20.1 0.23", "Ga 45 (4 O) 3.67 -14.8 -18.5 -18.6 -19.2 0.57", "O 150 (InGa2, was In2Ga2) 3.79 4.61 4.82 4.47 5.05 0.57", "O 175 (In2Ga) 3.83 5.21 5.00 4.60 5.24 0.32", "Ga 32 (4 O, was 5 O) 3.93 -18.0 -18.6 -18.8 -19.3 0.15"]}, "run_times": ["r²SCAN ground state, with core levels and field gradients, in VASP, 2 runs (180 atoms): 669 to 1,068 s each on 16 vCPUs (AMD EPYC, Intel Xeon).", "LAK ground state, with core levels and field gradients, in VASP (180 atoms): 723 s on 16 vCPUs (AMD EPYC).", "HSE06 ground state, with core levels and field gradients, in VASP (180 atoms): 3,189 s on 16 vCPUs (Intel Xeon)."]}